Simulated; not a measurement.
{"material": "amorphous SiO₂/largely crystalline HfO₂ with an oxide layer of 75% Mg and 25% Li", "family": "dipole layers between amorphous silica and largely crystalline hafnia", "design": {"dopant": "Mg", "codopant": "Li", "share": 25}, "added_cations_1e14_per_cm2": {"Li": 1.81, "Mg": 5.44}, "method": "Learned potentials made this structure. NEP89 quenched the two films, and PET-MAD relaxed them, and then, with every mass set to 25 u, melted the middle of the stack at 5000 K, held it at 3200 K for 4.5 ps, cooled it to 1400 K in 9 ps and then to 100 K, and relaxed it. r²SCAN at 500 eV (PAW, Γ point, dipole correction) then relaxed it for up to 12 steps, towards 0.12 eV/Å. Atoms tagged 0 stayed where the potentials put them, and those tagged 2 moved as one body. The undoped stacks' and crystalline oxides' values were calculated beforehand in the DFT code, with the same PAW files. A threshold shift is the vacuum step of a blank, which is the same stack with a layer of HfO₂, less this stack's.", "check_against_measurements": "This method missed its check: for six elements, differences between mean shifts were 0.32 V off, where 0.25 was allowed and predicting no change gives 0.44. That supports a large change's direction, and not its size. The other quantities are unchecked. No measured shift was compared for Li.", "limits": "There is no silicon channel, gate metal or fixed charge, and the layer was put at the interface by hand. The potentials have no explicit long-range electrostatics. PET-MAD's energies favour large dipoles more than r²SCAN's do, so it probably exaggerates differences between layers. The slab's free faces can set its gap. The melt's height is fixed by an assumed volume for each oxide, which the added thickness mostly repeats.", "note": "This is one small glass. Its step scatters from glass to glass by 0.6 to 1.2 V, depending on the layer, so only the mean of many is a prediction. A state's shares are as the DFT code divides it among the atoms, and another division would give other shares.", "zero_of_the_shifts": "The blank only adds HfO₂ to HfO₂, which should shift nothing, yet its vacuum step lies 0.26 ± 0.05 V from that of the stack with no layer, for an unknown cause. So the zero of these shifts is unsure by about that much, and those from the blank were mostly more negative than the measured ones.", "threshold_shift_of_all_cells_V": {"mean": -0.521, "standard_error": 0.086, "cells": 126, "mean_from_the_stack_with_no_layer": -0.262}, "r2SCAN": {"vacuum_step_hafnia_less_silica_eV": -0.004, "slab_gap_eV": 4.07, "highest_filled_state_shares": {"Si": 0.0, "O": 0.96, "Hf": 0.04, "Mg": 0.01, "Li": 0.0}, "lowest_empty_state_shares": {"Si": 0.19, "O": 0.68, "Hf": 0.04, "Mg": 0.07, "Li": 0.02}, "threshold_shift_V": -2.089, "largest_force_left_eV_per_angstrom": 0.351, "dopants": {"Li": {"effective_coordination_number": 3.77, "oxygen_bond_angstrom": 2.003, "share_of_its_oxygens_on_Si": 0.62, "share_of_its_oxygens_on_Hf": 0.38}, "Mg": {"effective_coordination_number": 4.46, "oxygen_bond_angstrom": 2.033, "share_of_its_oxygens_on_Si": 0.3, "share_of_its_oxygens_on_Hf": 0.75}}, "Si_O_Si_bridges": 45, "oxygens_on_one_Si": 6, "O_O_bonds": 0}, "structure_from_the_learned_potentials": {"cell_angstrom": [10.5, 10.5, 28.0], "elements": "Si O Si Si Si O O O O Si O O Si O O O O O Si O O Si O O Si Si O Si O Si O O O O Si O O Si O Si O O O Si Si O Si Si Si O Si O O O Si O O O O O O O O Si O O O O O Si O O O Hf Hf Hf Hf Hf Hf O Hf O Hf O O O O O Hf Hf O O O O Hf O O O Hf O O O O O Hf O O O O Hf Hf Hf Hf O O O O O O O O Hf O Hf O O O Hf O O O O Hf O O O O Hf O Hf O O Hf O O Mg Mg Mg Mg Li O Li O O Mg Mg O O O", "tags": "111101100011101111100011001001100010010001111001001111000110010000110111121221211111212122211222211112121211212212112211112112211122112222221222111111111111111", "positions_angstrom": [[8.872, 8.494, 12.167], [8.855, 9.683, 13.222], [6.263, 7.236, 11.881], [2.71, 7.979, 9.45], [8.864, 7.868, 6.462], [10.159, 2.183, 12.053], [10.243, 7.578, 12.134], [5.533, 2.681, 6.799], [7.373, 4.471, 6.159], [2.384, 2.802, 9.014], [3.669, 9.987, 13.89], [9.026, 3.773, 10.488], [4.896, 4.545, 11.882], [10.433, 10.126, 8.69], [3.522, 9.407, 9.532], [8.826, 1.216, 9.896], [8.638, 8.672, 10.502], [3.199, 1.603, 9.746], [7.906, 7.559, 9.555], [9.747, 3.645, 5.51], [7.304, 3.575, 8.603], [9.928, 2.061, 5.89], [5.907, 5.721, 12.376], [1.173, 9.597, 12.978], [4.35, 5.27, 8.919], [6.373, 3.944, 7.309], [2.051, 7.882, 10.919], [0.784, 9.171, 7.678], [3.167, 4.187, 8.8], [2.023, 5.313, 13.176], [2.236, 2.29, 12.433], [6.188, 0.344, 5.78], [8.029, 0.079, 7.626], [1.421, 7.861, 8.363], [1.059, 2.994, 11.689], [2.064, 2.247, 7.551], [4.922, 0.519, 8.133], [5.958, 1.545, 11.998], [10.311, 8.581, 6.541], [8.949, 4.845, 6.292], [3.718, 6.763, 8.998], [1.846, 4.817, 14.688], [7.735, 7.384, 12.534], [8.533, 4.537, 9.156], [4.234, 0.382, 9.573], [1.906, 10.106, 6.994], [2.13, 1.106, 6.418], [8.859, 2.258, 11.1], [5.07, 1.144, 6.633], [5.334, 5.141, 7.65], [5.143, 9.564, 13.581], [5.288, 8.414, 12.414], [5.329, 0.68, 10.758], [8.441, 6.022, 9.851], [7.746, 10.481, 6.02], [3.649, 1.097, 5.834], [9.071, 6.394, 5.786], [5.042, 4.758, 10.284], [5.218, 2.994, 12.263], [9.815, 1.931, 7.519], [0.899, 1.515, 5.419], [5.974, 0.481, 13.237], [9.45, 4.824, 7.849], [9.256, 0.728, 8.458], [8.181, 7.773, 7.946], [7.981, 8.925, 5.58], [3.488, 4.919, 12.583], [7.492, 2.03, 11.868], [8.751, 1.072, 5.303], [1.288, 8.128, 12.346], [6.4, 7.445, 10.228], [1.156, 3.074, 10.043], [3.687, 3.376, 16.694], [7.102, 9.011, 22.268], [5.564, 7.713, 16.52], [8.852, 6.427, 21.169], [5.35, 1.175, 21.167], [3.592, 4.812, 18.61], [5.35, 6.425, 21.17], [5.399, 6.124, 15.28], [6.976, 4.866, 18.58], [7.526, 8.822, 16.739], [8.621, 2.532, 16.543], [1.958, 8.911, 18.91], [1.849, 10.306, 22.638], [8.908, 6.09, 19.0], [0.105, 5.018, 20.69], [1.906, 6.186, 19.132], [0.102, 9.014, 22.269], [1.85, 6.425, 21.174], [0.098, 10.268, 20.685], [1.559, 0.972, 15.291], [3.348, 6.065, 17.048], [3.599, 10.263, 20.683], [0.102, 3.762, 22.271], [7.102, 2.288, 20.879], [1.849, 2.612, 22.694], [5.277, 6.074, 19.093], [8.964, 7.323, 17.237], [3.735, 0.834, 17.081], [8.849, 8.806, 18.872], [8.852, 7.863, 22.696], [1.902, 3.622, 18.638], [5.35, 10.304, 22.64], [7.26, 10.07, 18.48], [0.102, 7.544, 20.879], [6.898, 0.991, 16.904], [0.2, 8.621, 17.018], [8.849, 10.304, 22.644], [3.78, 9.898, 18.519], [8.852, 1.176, 21.168], [3.602, 9.012, 22.267], [0.038, 9.947, 18.633], [1.851, 7.865, 22.697], [5.385, 0.863, 19.06], [8.957, 6.491, 15.428], [7.103, 10.262, 20.683], [3.6, 7.538, 20.882], [3.509, 8.604, 16.819], [7.05, 6.365, 17.228], [1.495, 0.952, 18.556], [5.311, 2.201, 17.446], [0.101, 2.296, 20.876], [1.928, 2.129, 16.957], [0.315, 5.968, 17.147], [7.102, 7.538, 20.88], [8.848, 5.054, 22.64], [1.882, 7.423, 17.526], [8.945, 0.836, 18.894], [0.163, 3.194, 16.796], [5.351, 2.612, 22.693], [3.597, 5.011, 20.687], [0.057, 4.562, 18.579], [8.728, 3.64, 18.402], [7.099, 5.012, 20.685], [3.6, 2.289, 20.88], [5.349, 5.053, 22.643], [3.6, 3.76, 22.27], [8.853, 2.613, 22.696], [1.848, 1.177, 21.165], [5.271, 3.562, 18.9], [5.351, 7.863, 22.694], [7.101, 3.76, 22.268], [1.851, 5.055, 22.65], [0.88, 4.613, 12.185], [3.752, 5.016, 15.492], [7.544, 10.184, 15.248], [10.334, 4.961, 15.432], [2.326, 0.705, 13.435], [3.084, 10.115, 15.665], [5.506, 8.876, 18.382], [9.736, 5.705, 11.597], [6.696, 3.639, 16.783], [9.099, 0.844, 15.546], [7.299, 5.299, 15.409], [10.347, 0.044, 14.326], [5.871, 9.049, 14.933], [1.918, 6.934, 13.262], [8.688, 3.848, 15.106]]}, "structure_after_r2SCAN": {"cell_angstrom": [10.5, 10.5, 28.0], "elements": "Si O Si Si Si O O O O Si O O Si O O O O O Si O O Si O O Si Si O Si O Si O O O O Si O O Si O Si O O O Si Si O Si Si Si O Si O O O Si O O O O O O O O Si O O O O O Si O O O Hf Hf Hf Hf Hf Hf O Hf O Hf O O O O O Hf Hf O O O O Hf O O O Hf O O O O O Hf O O O O Hf Hf Hf Hf O O O O O O O O Hf O Hf O O O Hf O O O O Hf O O O O Hf O Hf O O Hf O O Mg Mg Mg Mg Li O Li O O Mg Mg O O O", "tags": "111101100011101111100011001001100010010001111001001111000110010000110111121221211111212122211222211112121211212212112211112112211122112222221222111111111111111", "positions_angstrom": [[8.894, 8.228, 12.181], [8.918, 9.261, 13.395], [6.25, 7.111, 11.739], [2.7, 7.954, 9.452], [8.864, 7.868, 6.462], [10.109, 1.994, 11.967], [10.239, 7.284, 12.063], [5.533, 2.681, 6.799], [7.373, 4.471, 6.159], [2.384, 2.802, 9.014], [3.718, 9.839, 13.622], [9.001, 3.726, 10.499], [4.866, 4.414, 11.725], [10.433, 10.126, 8.69], [3.464, 9.408, 9.546], [8.724, 1.186, 9.86], [8.647, 8.591, 10.552], [3.218, 1.611, 9.733], [7.947, 7.506, 9.541], [9.747, 3.645, 5.51], [7.304, 3.575, 8.603], [9.928, 2.061, 5.89], [5.742, 5.664, 12.242], [1.176, 9.204, 13.034], [4.35, 5.27, 8.919], [6.373, 3.944, 7.309], [2.073, 7.72, 10.909], [0.784, 9.171, 7.678], [3.167, 4.187, 8.8], [2.056, 5.01, 13.041], [2.167, 2.03, 12.371], [6.188, 0.344, 5.78], [8.029, 0.079, 7.626], [1.421, 7.861, 8.363], [1.006, 2.786, 11.653], [2.064, 2.247, 7.551], [4.922, 0.519, 8.133], [5.937, 1.461, 11.999], [10.311, 8.581, 6.541], [8.949, 4.845, 6.292], [3.718, 6.763, 8.998], [2.105, 4.346, 14.482], [7.721, 7.122, 12.42], [8.544, 4.511, 9.159], [4.218, 0.366, 9.567], [1.906, 10.106, 6.994], [2.13, 1.106, 6.418], [8.802, 2.203, 11.078], [5.07, 1.144, 6.633], [5.334, 5.141, 7.65], [5.207, 9.414, 13.425], [5.354, 8.371, 12.169], [5.322, 0.627, 10.739], [8.499, 5.987, 9.844], [7.746, 10.481, 6.02], [3.649, 1.097, 5.834], [9.071, 6.394, 5.786], [5.154, 4.594, 10.148], [5.177, 2.907, 12.275], [9.815, 1.931, 7.519], [0.899, 1.515, 5.419], [6.045, 0.352, 13.185], [9.45, 4.824, 7.849], [9.256, 0.728, 8.458], [8.181, 7.773, 7.946], [7.981, 8.925, 5.58], [3.339, 4.728, 12.1], [7.44, 2.02, 11.855], [8.751, 1.072, 5.303], [1.284, 7.798, 12.32], [6.415, 7.328, 10.096], [1.132, 3.006, 10.02], [3.908, 2.799, 16.395], [7.282, 8.352, 21.874], [5.708, 7.103, 16.144], [9.032, 5.768, 20.775], [5.53, 0.516, 20.772], [3.816, 4.228, 18.246], [5.53, 5.766, 20.776], [5.61, 5.49, 14.92], [7.167, 4.242, 18.227], [7.648, 8.115, 16.337], [8.856, 1.826, 16.448], [2.046, 8.325, 18.414], [2.029, 9.647, 22.243], [9.101, 5.478, 18.589], [0.285, 4.36, 20.296], [2.068, 5.575, 18.711], [0.281, 8.355, 21.874], [2.03, 5.766, 20.779], [0.277, 9.609, 20.29], [1.698, 0.387, 15.225], [3.623, 5.533, 16.702], [3.779, 9.604, 20.288], [0.281, 3.103, 21.876], [7.282, 1.63, 20.484], [2.028, 1.953, 22.3], [5.48, 5.453, 18.695], [9.123, 6.643, 16.797], [3.916, 0.252, 16.793], [9.101, 8.198, 18.366], [9.032, 7.204, 22.302], [2.124, 3.044, 18.338], [5.53, 9.645, 22.245], [7.428, 9.411, 18.114], [0.282, 6.885, 20.484], [7.094, 0.371, 16.524], [0.404, 8.046, 16.392], [9.029, 9.646, 22.249], [3.936, 9.254, 18.157], [9.032, 0.517, 20.774], [3.781, 8.353, 21.873], [0.144, 9.461, 18.086], [2.03, 7.206, 22.303], [5.608, 0.2, 18.67], [9.122, 5.708, 15.0], [7.283, 9.603, 20.289], [3.78, 6.879, 20.487], [3.683, 8.034, 16.41], [7.244, 5.708, 16.845], [1.732, 0.372, 18.365], [5.51, 1.582, 17.124], [0.28, 1.637, 20.482], [2.166, 1.572, 16.803], [0.486, 5.385, 16.745], [7.282, 6.879, 20.485], [9.028, 4.395, 22.246], [2.054, 6.823, 17.089], [9.038, 0.258, 18.622], [0.387, 2.611, 16.544], [5.531, 1.953, 22.299], [3.777, 4.352, 20.293], [0.29, 4.008, 18.228], [8.943, 3.025, 18.115], [7.278, 4.353, 20.291], [3.78, 1.63, 20.485], [5.529, 4.394, 22.248], [3.779, 3.101, 21.876], [9.032, 1.954, 22.302], [2.028, 0.518, 20.771], [5.463, 2.929, 18.574], [5.531, 7.204, 22.299], [7.281, 3.101, 21.874], [2.03, 4.396, 22.255], [0.764, 4.36, 12.231], [3.986, 4.4, 15.2], [7.804, 9.59, 15.04], [10.5, 4.197, 15.119], [2.189, 0.395, 13.328], [3.246, 9.628, 15.387], [5.676, 8.229, 18.006], [9.591, 5.446, 11.789], [6.912, 2.998, 16.49], [9.57, -0.127, 16.112], [7.484, 4.531, 15.113], [10.726, -0.965, 14.803], [5.904, 8.694, 14.692], [1.914, 6.612, 13.232], [8.903, 2.974, 14.856]]}, "run_times": ["melt and quench of 2 cells with the learned potential PET-MAD, 64 runs (159 atoms): 2,486 to 4,878 s each on 4 vCPUs (AMD EPYC, Intel Xeon).", "r²SCAN relaxation, 127 runs (159 atoms): 87 to 1,360 s each on 16 vCPUs (AMD EPYC, Intel Xeon).", "HSE06 single point, 4 runs (159 atoms): 569 to 758 s each on 16 vCPUs (Intel Xeon)."]}